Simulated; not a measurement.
{"formula": "CsLiCN2", "space_group": "P2/c", "property": "point defect", "of": {"defect": "Li vacancy"}, "method": {"name": "r²SCAN supercell at one k-point, searched from several starting structures in PBEsol, corrected for its size, and set against HSE06's band edges", "program": "VASP 6.6.1, with our DFT code for the band edges and the permittivity, and pydefect 0.10.1 for the correction", "known_error": "This sort of defect wasn't checked systematically, but donors' levels deeper than 0.1 eV were 0.4 eV from measured ones on average, and anion vacancies' 0.6 eV, and localised holes were up to 0.8 eV too deep; formation energies were 0.5 eV off for Schottky and Frenkel pairs, nearly all in halides, and a like calculation of neutral oxygen vacancies was 0.8 eV off."}, "notes": ["Charges from +1 to −1 were calculated, in a supercell of 60 atoms whose images lie 10.2 Å apart. There, at one mean-value k-point, away from Γ, VASP relaxed eight defect structures with PBEsol, and then, with r²SCAN, the best at each charge that the defect held. A relaxation stops, often at its first step in the second functional, once it is predicted to gain under 4 meV more in the first or 8 meV in the second, and that gain is counted. One that runs out of steps may have up to 50 meV left. The size correction (after Kumagai and Oba) uses a static permittivity of 9 to 49 by axis.", "The remaining notes are on the crystal's structure and ground state.", "The gap in r²SCAN is typically 20 to 30% too narrow, by our tests."], "caution": "Some of these results are doubtful; see the notes after them.", "structure": {"cell": {"a": 6.224, "b": 4.709, "c": 5.969, "beta": 112.86}, "sites": [["Cs", "2e", 0, 0.2414, 0.25], ["Li", "2f", 0.5, 0.9938, 0.25], ["C", "2b", 0.5, 0.5, 0], ["N", "4g", 0.377, 0.2849, 0.9515]], "relaxed_in": "r²SCAN", "starting_structure": "a calculated one from the Alexandria database"}, "values": {"host_band_gap_eV": 4.01, "stable_charges": [0, -1], "further_charges_may_be_stable": true, "transition_levels": [{"charges": "0/-1", "above_valence_band_eV": 0.87, "below_conduction_band_eV": 3.14, "kind": "hole localised at the defect"}], "formation_energy_with_fermi_level_at_valence_band_top_eV": {"+1": 3.03, "0": 2.3, "-1": 3.17}, "formation_energy_with_fermi_level_in_mid_gap_eV": 1.16, "growth_for_these_energies": {"favours_the_defect": "most", "chemical_potentials_from_elements_at_0_K_eV": {"Li": -0.86}, "in_equilibrium_with": ["the phases into which the crystal would decompose, in its place", "N₂ gas at 1000 K and 1 bar", "solid Cs₂CN₂ from the Materials Project", "solid Li₂CN₂ from the Materials Project", "solid CsC₈ from the Materials Project"]}, "opposite_growth": {"chemical_potentials_from_elements_at_0_K_eV": {"Li": -0.5}, "in_equilibrium_with": ["the phases into which the crystal would decompose, in its place", "elemental Cs", "solid Cs₂CN₂ from the Materials Project", "solid Li₂CN₂ from the Materials Project"], "adds_to_formation_energy_eV": 0.36}, "unpaired_electrons": {"0": 1, "-1": 0}, "capture_of_a_carrier": {"charge_before": 0, "captures": "electron", "zero_phonon_line_eV": 3.14, "relaxation_energy_eV": 0.8, "mean_phonon_energy_meV": 59, "huang_rhys_factor": null, "classical_barrier_to_nonradiative_capture_eV": 1.71, "emission_peak_if_radiative_eV": 2.34, "emission_width_at_300_K_eV": 0.57}}, "ground_state": {"method": "r²SCAN", "program": "our DFT code", "energy_above_hull_meV_per_atom": 51, "magnetic_order": "none"}, "notes_on_the_results": {"notes": ["Aligned by the mean electrostatic potential, HSE06's valence-band top lies 0.50 eV below r²SCAN's, and its conduction-band bottom 0.13 eV above r²SCAN's, whose gap is 3.38 eV with the supercell's settings. Unless it is said below, a deep level stays put while those edges move, so its depth changes by that edge's shift.", "At the level (0/−1) the hole is localised on and around one N (one with 1 C, 4 Cs and 1 Li neighbours). Its energy is taken from the orbital that it empties, in the distorted cell with that orbital filled, since r²SCAN would spread it out, and moves with the valence-band top from r²SCAN to HSE06. It isn't known whether the defect can turn positive, since no starting structure put a second hole into the first one's distortion.", "At a charge of −1, its 4 nearest N (at first 2.11 to 2.14 Å away) move about 0.3 Å outwards. At a charge of 0 the defect has the localised hole. 43% of its orbital is on one N, with 38% on another N nearby. The first N's bond to C, of 1.23 Å, hardly changes, its bond to Li, of 2.11 Å, lengthens by 0.10 Å, and its 4 bonds to Cs, of 3.05 to 3.62 Å, lengthen by between 0.09 and 0.13 Å.", "At a charge of +1 it or the atoms near it can rearrange, but the best such structure that was found misses being stable by 0.74 eV where it comes nearest: one N atom nearby moves 1.7 Å, into the empty site, and then has 1 N at 1.12 Å, while 2 other N atoms move 0.9 Å.", "These energies put the crystal 51 meV per atom above its competing phases of other formulas, so it is taken as level with them, which narrows the chemical potentials' range or fixes them.", "At a charge of 0 the defect can capture an electron from the conduction-band bottom, which frees 3.14 eV. The atoms then move, by 4.3 amu^½ Å in mass-weighted distance, and give 0.80 eV to phonons, so the emission peaks at 2.34 eV. Of that relaxation, 0.46 eV is the correction for the cell's size, mostly for the ions' polarisation beyond it. The motion and its forces are only those within the cell. By the forces that set off that motion, the phonons' mean energy is 59 meV, and so the Huang–Rhys factor is 14. That makes the band 0.51 eV wide at half its height in the cold, and 0.57 eV at 300 K. The two states' parabolas cross 1.7 eV up, which is the classical barrier to capture without light. Any error in HSE06's gap passes into these energies. Stiff modes rule the phonons' mean energy, and far softer ones the atoms' motion, so that Huang–Rhys factor can't be trusted. In our tests in GaN, this method's emission peaks were 0.15 to 0.9 eV too low.", "At a charge of −1 at least one starting structure didn't settle, or rearranged the whole cell, and is left out.", "By this method a hole also traps itself in the perfect crystal, by 0.39 eV, so no more than the rest of its depth binds it to the defect.", "N₂ is taken as no richer than at 1000 K and 1 bar, and all else is at 0 K. With the Fermi level less than 0.85 eV below the conduction-band bottom its energy is below zero, so it would form until it had pushed the Fermi level back. No growth is in equilibrium with so unstable a crystal. Its own atoms' chemical potentials are on average 0.05 eV higher than those that are used, and one element's may be many times that, which would shift the formation energies, but not the levels.", "Only the nearest neighbours are listed, so longer bonds may be left out. HSE06 often makes so wide a gap too narrow, by a few tenths of an eV or, in the widest, by over 2 eV, so levels may lie further from one edge or both than is given, and one just inside the true gap may be missed. The edges' error also passes into the formation energies of charged states, and of those with a shallow or localised carrier."]}, "run_times": {"this_property": ["Our DFT code, r²SCAN single point (10 atoms, 60 k-points): 9 s on 4 vCPUs (Intel Xeon).", "Our DFT code, HSE06 single point with band energies (10 atoms, 36 k-points, bands at 5 k-points): 46 s on 16 vCPUs (Intel Xeon).", "Our DFT code, r²SCAN single point with band energies (10 atoms, 126 k-points, bands at 4 k-points): 10 s on 4 vCPUs (Intel Xeon).", "Our DFT code, r²SCAN DFPT Γ-point phonons, permittivity and Born charges with their ground state (10 atoms, 60 k-points, further k-points of its own for the field's response): 19 s on 16 vCPUs (Intel Xeon).", "pydefect, finite-size charge corrections, 14 runs: 2 to 4 s each on 4 vCPUs (AMD EPYC), summing to 42 s.", "Its runs, timed or not, include those on the perfect crystal, and any on an element, but not those behind its hull of competing phases."]}}